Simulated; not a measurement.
{"property": "capture of carriers at a defect's level", "host": "Hf₀.₅Zr₀.₅O₂ in hafnia's polar orthorhombic form, with Hf and Zr in alternate (001) planes", "formula": "HfZrO4", "space_group": "Pc", "defect": "Ta on a site of Hf next to an interstitial O", "symbol": "Ta_Hf–O_i", "level": "(0/-1)", "method": "Every value is calculated by DFT, and not measured, in our plane-wave PAW DFT code. Each is under its method's name: the screened hybrid HSE06; DD-r²SCAN, which is r²SCAN with a share of 1/ε∞ = 0.205 of unscreened exact exchange; the middle-range hybrid HISS; or plain r²SCAN, whose gap is too narrow. The cell has 144 sites, on r²SCAN's lattice, with one mean-value k-point and smooth cutoffs centred on 510 eV (HSE06 and HISS) and 540 eV (DD-r²SCAN and r²SCAN). Each charge's start came from a search of many sites, shapes and spins in r²SCAN and HSE06, on an earlier build. HSE06 relaxed those starts. To find two states that a downhill path joins, one charge's structure is then given the other charge and relaxed. Each method relaxed both states at those spins, and followed each along the line through the minima, with closed shells kept unpolarised. Lower electronic states were searched for at both minima's structures, and not at the other points. The points take a looser SCF tolerance than the default, which moved a test's energy by under 0.2 meV. Where the carrier leaves its orbital on the defect, the difference of the two curves is extended as a straight line. Levels have Kumagai and Oba's correction (Phys. Rev. B 89, 195205), and count from that method's own band edges. The ions beyond the cell are added, as a second vibration that a point charge displaces, to the relaxation energies, Huang–Rhys factors, light, barriers and cross-sections. Cross-sections follow Alkauskas, Yan and Van de Walle (Phys. Rev. B 90, 075202), on each method's anharmonic curves. All take HSE06's electron–phonon coupling with the bands within 26 meV of the edge, uncorrected for the cell's charge, and a point charge's Sommerfeld factor at HSE06's harmonic mean mass. That analysis is by our own code. There is no spin–orbit coupling, dispersion term, vibrational entropy or narrowing of the gap by vibrations.", "lab_check": {"result": "This kind missed most of the marks that were set before it was compared with measurements. Only its levels passed. The figures are HSE06's, mostly for Si, Ge and GaN, and no gate oxide or silicon nitride was checked.", "levels": "Passed in HSE06 and DD-r²SCAN, and missed in the other two. 55 of 57 were found, and missed by 0.13 eV on average (10% of the gap), and by up to 0.67. DD-r²SCAN's missed by 0.13, HISS's by 0.18 and r²SCAN's by 0.28. Differences within a host missed by 0.14 eV, which is 90% of their mean size, though those over 0.2 eV had the right sign in 93% of pairs. The only three in oxides (Ga₂O₃ and ZnO) were all about 0.4 eV too shallow (34 to 71% of their depth). HSE06's gaps of GaN and AlN are 8% too narrow, and the other hybrids' 5 to 16% too wide. Oxides' gaps may be further off.", "relaxation_energies": "Missed. 20 were too large by 0.17 eV on average (53% of the measured mean), as an offset and not a factor, and the other hybrids' were larger still. In GaN about 0.07 eV of that comes from how the measured ones are defined. Changes within a host were good to 28%, and those over 0.1 eV had the right sign in 96% of pairs. Ten phonon energies were 37% too low, largely as they leave out the ions beyond the cell.", "light": "Missed. All 16 energies were too low, by 0.45 eV on average (17%; DD-r²SCAN's missed by 12% and HISS's by 11%) and by up to 1.3 in ZnO, though changes over 0.2 eV within a host all had the right sign. Ten widths in GaN were within 11% on average, but their order was unreliable.", "cross_sections": "Missed badly. 30 of 44 got a value. The 16 that release under three times their relaxation energy were off by a median factor of 10, and by up to 10⁵. The other 14 were off by a median factor of about 6,000, and by up to 10¹⁰ or more, nearly all too low, as were all 7 at attractive centres.", "barriers": "Missed. The cross-sections' own had a value for only 11, which missed by 0.02 eV on average, or as much as their size. Of the 16 classical barriers on the curves, 8 were under 0.1 eV, and the rest were 0.12 to 2.3 eV. So a high barrier or a small cross-section here doesn't show that the real capture is slow."}, "known_error": "A random sample, of 69 levels of 25 defects, was repeated in HSE06 in a cell about twice as large, at one k-point. In gaps over 2 eV the levels moved by 0.3% of the gap on average, the relaxation energies by 1.5% of their mean and the barriers by 5% of theirs. In narrower gaps those were 1.3%, 7% and 27%, the last mostly in a few cases. Cross-sections typically moved under twofold, but at worst by over 10⁵ (in Ge). By the later, fuller set of those repeats, about one in nine distances between the minima, and one in seven Huang–Rhys factors, moved by 10% or more. Searching 26 crossings in all coordinates changed their barriers by about 20% of their mean, and lowered 5 by over 0.1 eV. In a small cell, VASP's HSE06 repeated 172 sums of the two relaxation energies to 0.3% of their mean in the wider gaps, and to 0.5% in the narrower. In one more it ended in another electronic state, and was 55% higher. A barrier that rests on an extended curve is rough. Searching 61 defects again, with three times the random moves, found a lower state at 7 of their 183 stable charges (4%).", "definitions": "Q is the mass-weighted distance along the straight line from the higher charge's minimum (x = 0) to the lower's (x = 1). A charge's relaxation energy is its energy at the other's structure above its own minimum. Its phonon energy is from the cell's curvature along Q about that minimum, and its Huang–Rhys factor counts the phonons in its relaxation. A barrier on the curves is the least classical energy at which the two states meet, with the carrier at its band's edge. Tunnelling or a crossing off the line can make a real activation energy far lower, and a repulsive centre's field adds to it. Marcus's is (released − λ)²/4λ, for the mean relaxation energy λ, where the two are within twofold. A capture is inverted if it releases more than the final charge's relaxation energy. Light's energies are vertical ones, between the level and that band's edge. They're given where they lie in the gap and both charges keep the carrier on the defect, and don't show that it glows. A width is at half height, for a Gaussian. It takes one vibration along the line for all those in the cell, and so is narrower than they would give wherever soft and stiff ones both take part. A cross-section is for direct capture by many phonons alone, into one final structure, and is the coefficient over √(3kT/m), with the density-of-states mass. It leaves out capture through excited or hydrogen-like states, other vibrations, Auger capture and light, so a real one can be far larger. The carrier is taken to be in its band, though many oxides trap holes by themselves. A host's atom between the sites, with an empty site beside it, has sometimes just swung aside by about 1 Å, with its bonds whole. A small v is a vacancy.", "notes_with_values_in_HSE06_unless_they_name_another_method": ["In this host HSE06 traps a hole with no defect, about 0.35 eV from its band's edge. So a defect binds one only by as much as its level is deeper than that.", "Some of these results are doubtful; see the notes after them."], "band_gap_eV": {"HSE06": 5.62, "DD-r²SCAN": 6.33, "HISS": 6.49, "r²SCAN": 4.47}, "level_above_valence_band_eV": {"HSE06": 1.62, "DD-r²SCAN": 1.99, "HISS": 2.1, "r²SCAN": 0.94}, "distance_between_the_minima_u½Å": {"HSE06": 3.17, "DD-r²SCAN": 3.15, "HISS": 3.19, "r²SCAN": 3.08}, "longest_move_of_an_atom_Å": {"HSE06": 0.28, "DD-r²SCAN": 0.27, "HISS": 0.27, "r²SCAN": 0.27}, "part_of_each_relaxation_energy_from_ions_beyond_the_cell_eV": 0.29, "states": [{"charge": 0, "net_spin_μB": 1, "structure_in_HSE06": "One O lies between the sites, with 1 Ta at 1.97 Å, 4 O at 1.99 to 2.59 Å, 1 Hf at 2.13 Å and 1 Zr at 2.41 Å. One Ta lies on a 7-fold site of Hf, with 7 O at 1.97 to 2.14 Å. One O lies between the sites, with 4 O at 1.99 to 2.47 Å, 1 Ta at 2.03 Å and 2 Zr at 2.19 to 2.48 Å. A 3-fold site of O is empty, 1.01 Å from the O, 2.05 Å from the Ta and 1.08 Å from the O.", "relaxation_is_a_rough_one_from_an_extended_curve_in": "r²SCAN", "relaxation_energy_eV": {"HSE06": 1.4, "DD-r²SCAN": 1.46, "HISS": 1.59, "r²SCAN": 1.14}, "phonon_energy_meV": {"HSE06": 33, "DD-r²SCAN": 33, "HISS": 34, "r²SCAN": 30}, "Huang_Rhys_factor": {"HSE06": 38.0, "DD-r²SCAN": 39.0, "HISS": 42.0, "r²SCAN": 32.0}}, {"charge": -1, "net_spin_μB": 0, "structure_in_HSE06": "One O lies between the sites, with 1 Ta at 1.97 Å, 1 Hf at 2.12 Å, 1 Zr at 2.16 Å and 6 O at 2.30 to 2.66 Å. One Ta lies 0.30 Å from a 7-fold site of Hf, with 7 O at 1.95 to 2.26 Å. One O lies between the sites, with 1 Ta at 1.95 Å, 2 Zr at 2.17 to 2.29 Å and 7 O at 2.30 to 2.80 Å. A 3-fold site of O is empty, 1.25 Å from the O, 1.89 Å from the Ta and 1.13 Å from the O.", "relaxation_energy_eV": {"HSE06": 1.78, "DD-r²SCAN": 1.8, "HISS": 1.91, "r²SCAN": 1.56}, "phonon_energy_meV": {"HSE06": 36, "DD-r²SCAN": 36, "HISS": 37, "r²SCAN": 34}, "Huang_Rhys_factor": {"HSE06": 45.0, "DD-r²SCAN": 46.0, "HISS": 48.0, "r²SCAN": 41.0}}], "electron_capture": {"reaction": "Ta_Hf–O_i(0) + e⁻ → Ta_Hf–O_i(-1)", "centre": "neutral", "energy_released_eV": {"HSE06": 4.0, "DD-r²SCAN": 4.34, "HISS": 4.39, "r²SCAN": 3.53}, "barrier_rests_on_an_extended_curve_in": "DD-r²SCAN", "Marcus's_barrier_eV": {"HSE06": 0.92, "DD-r²SCAN": 1.12, "HISS": 0.99, "r²SCAN": 0.88}, "emitted_light_eV": {"HSE06": 2.22, "DD-r²SCAN": 2.54, "HISS": 2.48, "r²SCAN": 1.97}, "its_width_at_0_K_eV": {"HSE06": 0.67, "DD-r²SCAN": 0.67, "HISS": 0.7, "r²SCAN": 0.62}, "absorbed_light_that_frees_the_carrier_eV": {"HSE06": 5.4, "DD-r²SCAN": 5.8, "HISS": 5.99}, "direct_multiphonon_cross_section_at_300_K_cm²": {"HSE06": 2.1e-22, "DD-r²SCAN": 2.9e-24, "HISS": 2.3e-23, "r²SCAN": 1.4e-21}, "its_range_among_the_hybrids_in_decades": 1.9, "in_HSE06": {"coupling_eV_per_u½Å": 0.01, "coupling_taken_at": "Ta_Hf–O_i(-1)", "Sommerfeld_factor_at_300_K": 1.0, "coefficient_at_300_K_cm³_per_s": 1.8e-15, "cross_section_cm²": {"150 K": 5.1e-24, "450 K": 4.9e-21}, "its_activation_energy_near_300_K_eV": 0.19}}, "hole_capture": {"reaction": "Ta_Hf–O_i(-1) + h⁺ → Ta_Hf–O_i(0)", "centre": "attractive", "energy_released_eV": {"HSE06": 1.62, "DD-r²SCAN": 1.99, "HISS": 2.1, "r²SCAN": 0.94}, "barrier_rests_on_an_extended_curve_in": "HSE06, DD-r²SCAN and r²SCAN", "barrier_on_the_curves_eV": {"HSE06": 0.01, "DD-r²SCAN": 0.07, "HISS": 0.06, "r²SCAN": 0.01}, "Marcus's_barrier_eV": {"HSE06": 0.0, "DD-r²SCAN": 0.02, "HISS": 0.02, "r²SCAN": 0.03}, "emitted_light_eV": {"HSE06": 0.22, "DD-r²SCAN": 0.53, "HISS": 0.51}, "absorbed_light_that_frees_the_carrier_eV": {"HSE06": 3.4, "DD-r²SCAN": 3.79, "HISS": 4.02, "r²SCAN": 2.5}, "doubts_on_the_cross_section": "A value over 1.7e-14 cm² passes what s-wave scattering allows at 300 K, so it only shows that the capture is very fast.", "direct_multiphonon_cross_section_at_300_K_cm²": {"HSE06": 7.5e-14, "DD-r²SCAN": 1.8e-14, "HISS": 2.3e-14, "r²SCAN": 6.5e-14}, "its_range_among_the_hybrids_in_decades": 0.6, "in_HSE06": {"coupling_eV_per_u½Å": 0.018, "coupling_taken_at": "Ta_Hf–O_i(0)", "Sommerfeld_factor_at_300_K": 9.0, "coefficient_at_300_K_cm³_per_s": 5.5e-07, "cross_section_cm²": {"150 K": 1.5e-13, "450 K": 4.9e-14}, "its_activation_energy_near_300_K_eV": -0.03}}, "agreement_between_methods": {"the_level_lies": {"in the gap's lower half": "HSE06, DD-r²SCAN, HISS and r²SCAN"}, "the_lower_barrier_on_the_curves_is": {"the hole's": "HSE06, DD-r²SCAN, HISS and r²SCAN"}, "the_electron's_capture_is": {"inverted": "HSE06, DD-r²SCAN, HISS and r²SCAN"}, "the_hole's_capture_is": {"inverted": "HSE06, DD-r²SCAN and HISS", "not inverted": "r²SCAN"}, "range_of_λ_among_the_hybrids_as_percent_of_its_mean": 10}, "atoms_in_HSE06": {"orbital_that_takes_the_carrier": "By Löwdin's projections at x = 0.5 and one k-point, which can make like atoms differ, it has 50% on O1 (mostly p) and 27% on O2 (mostly p), and 1% on the half of the atoms that is furthest from the defect.", "bonds_and_near_distances_that_change_most_Å_from_0_to_-1": ["O1–O2 1.99 → 2.30", "O2–Zr2 2.413 → 2.159", "Hf2–O2 3.190 → 2.996", "Zr3–O1 2.476 → 2.288", "O7–Ta1 2.141 → 2.261", "O10–Ta1 2.899 → 3.000", "O6–Ta1 2.116 → 2.216"], "columns": "atom | place at x = 0, in Å from the defect's middle | move to x = 1, in Å | moments at x = 0 and 1, in μB | Bader charges likewise", "nearest_atoms": ["O1 | -0.23 0.25 -1.03 | -0.11 0.07 -0.01 | 0.56 0.00 | -0.95 -1.29", "O2 | -0.16 -0.75 0.70 | 0.11 -0.18 0.18 | 0.33 0.00 | -1.10 -1.29", "Ta1 | 0.70 1.02 0.60 | -0.08 -0.13 -0.04 | -0.01 0.00 | 3.11 3.09", "O3 | 2.33 0.16 -0.17 | -0.04 -0.03 -0.03 | 0.00 0.00 | -1.35 -1.35", "O4 | -0.73 2.07 1.58 | -0.03 -0.04 -0.04 | 0.00 0.00 | -1.37 -1.38", "O5 | 1.15 0.24 2.42 | -0.02 0.03 0.06 | 0.01 0.00 | -1.32 -1.32", "O6 | 1.50 2.41 -0.78 | 0.01 -0.01 -0.03 | 0.01 0.00 | -1.37 -1.38", "Hf1 | -2.12 -1.57 0.56 | 0.06 0.01 0.03 | 0.00 0.00 | 2.77 2.76", "O7 | 1.86 2.45 1.69 | -0.03 -0.01 -0.02 | 0.00 0.00 | -1.37 -1.37", "Zr1 | 0.27 -1.52 -2.22 | -0.03 0.08 0.05 | 0.00 0.00 | 2.74 2.74", "O8 | -1.01 -2.73 -0.83 | 0.00 0.01 0.01 | 0.00 0.00 | -1.40 -1.40", "O9 | -1.70 -0.68 2.53 | -0.04 0.00 0.03 | 0.01 0.00 | -1.34 -1.35", "Zr2 | 0.18 -1.55 2.95 | 0.00 0.01 -0.01 | 0.02 0.00 | 2.75 2.73", "O10 | -1.25 2.48 -0.97 | -0.05 0.10 -0.04 | 0.01 0.00 | -1.32 -1.31", "O11 | 1.23 0.08 -3.01 | 0.02 0.00 -0.03 | 0.03 0.00 | -1.34 -1.35", "Zr3 | -2.31 1.11 -2.05 | 0.05 -0.02 0.05 | 0.01 0.00 | 2.75 2.75", "Hf2 | 0.57 -3.84 0.42 | 0.00 0.02 0.01 | 0.00 0.00 | 2.78 2.78"]}, "curves_in_HSE06": {"columns": "x | Q in u½Å | the cell's energy in eV above its own minimum, of Ta_Hf–O_i(0) | of Ta_Hf–O_i(-1). Brackets mark a point that the curve leaves out, as one charge's electrons are changing their state there or before it, and a dash one that wasn't obtained.", "points": ["-1.36 | -4.32 | 2.576 | (6.966)", "-1.01 | -3.20 | 1.405 | (5.632)", "-0.67 | -2.13 | 0.610 | 4.077", "-0.34 | -1.08 | 0.151 | 2.656", "0.00 | 0.00 | 0.000 | 1.491", "0.25 | 0.79 | 0.078 | 0.841", "0.50 | 1.58 | 0.302 | 0.375", "0.75 | 2.38 | 0.655 | 0.094", "1.00 | 3.17 | 1.115 | 0.000", "1.30 | 4.13 | (1.700) | 0.143", "1.62 | 5.14 | – | 0.608", "1.94 | 6.14 | – | 1.411", "2.26 | 7.15 | – | 2.616"]}, "host_crystal": {"primitive_cell_Å": ["0.0000 5.0511 0.0000", "-0.0077 0.0000 5.0781", "5.2654 0.0000 -0.0080"], "supercell_matrix": [[-2, 1, -1], [1, -2, -1], [-1, -2, 1]], "nearest_image_Å": 12.5, "means_over_directions_in_r²SCAN": {"optical_permittivity": 4.88, "static_permittivity": 23.6, "mean_longitudinal_optical_phonon_meV": 83}, "masses_of_one_band_and_valley_in_HSE06": {"electron": {"density_of_states": 1.8, "harmonic_mean": 1.8}, "hole": {"density_of_states": 2.5, "harmonic_mean": 1.7}}}, "notes_on_the_results": {"notes_with_values_in_HSE06_unless_they_name_another_method": ["Ta_Hf–O_i(0) is never the lowest charge (a negative U), by at least 0.59 eV: +1 and -1 are equal at 2.15 eV from the valence band's edge.", "This Ta_Hf–O_i(-1) lies 0.06 eV above the lowest that was found at that charge, and so is metastable. The level between the two charges' lowest states is at 1.56 eV from the valence band's edge."]}, "run_times": ["HSE06 relaxation and search for lower electronic states in our DFT code, 4 runs (145 atoms): 29 to 36 s each on one H100.", "HSE06 in our DFT code: both charges' relaxations, the points of both curves, and the searches for lower electronic states (145 atoms): 205 s on one H100.", "HSE06 relaxation of the perfect supercell, and band edges in the primitive cell, in our DFT code (144 atoms): 24 s on one H200.", "HSE06 electron–phonon couplings with the band edges in our DFT code (145 atoms): 142 s on one H100.", "DD-r²SCAN in our DFT code: both charges' relaxations, the points of both curves, and the searches for lower electronic states (145 atoms): 267 s on one H100.", "DD-r²SCAN relaxation of the perfect supercell, and band edges in the primitive cell, in our DFT code (144 atoms): 24 s on one H200.", "HISS in our DFT code: both charges' relaxations, the points of both curves, and the searches for lower electronic states (145 atoms): 287 s on one H100.", "HISS relaxation of the perfect supercell, and band edges in the primitive cell, in our DFT code (144 atoms): 34 s on one H200.", "r²SCAN in our DFT code: both charges' relaxations, the points of both curves, and the searches for lower electronic states (145 atoms): 795 s on 32 vCPUs (Intel Xeon 6975P-C).", "r²SCAN relaxation of the perfect supercell, and band edges in the primitive cell, in our DFT code (144 atoms): 17 s on 32 vCPUs (AMD EPYC)."]}